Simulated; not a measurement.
{"formula": "Sr2Ag3Au", "space_group": "Fmmm", "property": "Bader charges", "method": {"name": "r²SCAN, with Bader's analysis of the density", "program": "our DFT code", "known_error": "In our tests on over 100 crystals, our DFT code's and VASP's mean charges of an element differed by 0.01 e in the median, and by about 0.3 e at most, in perchlorates, where our DFT code's match a calculation with all the electrons."}, "notes": ["A Bader charge is not an oxidation state: in a salt it's usually smaller, and in an alloy it also counts how the atoms share the space.", "Our own script averages the atoms' charges, and gives any maximum of the density on a bond between two like atoms of a non-metal or metalloid to those atoms.", "Electrons between the atoms, as in an electride, count as an atom's unless the density has a maximum there.", "The values leave out spin–orbit coupling."], "caution": "The crystal's structure or ground state is in some doubt; see the notes after the results.", "values": {"mean_charges_e": {"Sr": 1.41, "Ag": -0.6, "Au": -1.01}, "mean_basin_volumes_Å3": {"Sr": 20.1, "Ag": 28.3, "Au": 32.4}}, "structure": {"cell": {"a": 8.055, "b": 9.507, "c": 16.456}, "sites": [["Sr", "8f", 0.25, 0.25, 0.25], ["Sr", "8g", 0.2473, 0, 0], ["Ag", "8i", 0, 0, 0.3342], ["Ag", "16m", 0, 0.2485, 0.417], ["Au", "8i", 0, 0, 0.1667]], "relaxed_in": "r²SCAN", "starting_structure": "a calculated one from the Alexandria database"}, "ground_state": {"method": "r²SCAN", "program": "our DFT code", "energy_above_hull_meV_per_atom": 15, "magnetic_order": "none"}, "notes_on_the_results": {"notes": ["The remaining notes are on the crystal's structure and ground state.", "Another structure of this formula, one from Alexandria in space group Cm, lies 13 meV per atom below the crystal."]}, "run_times": {"this_property": ["Our DFT code, r²SCAN single point with Bader charges (12 atoms, 288 k-points): 15 s on 16 vCPUs (AMD EPYC)."]}}